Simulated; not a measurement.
{"formula": "PuTiF7", "space_group": "P2_1", "property": "relaxed structure and formation energy", "method": {"name": "r²SCAN+U (U = 1 eV on Pu and 1.4 eV on Ti)", "program": "dft", "known_error": "On 18 oxides and halides of Np and Pu in our tests, each left out of the fit of its elements' energies, it missed measured formation enthalpies by 0.04 eV per atom on average, but, partly against estimated enthalpies, it put some halides 0.05 to 0.27 too low."}, "notes": ["A learned potential took the relaxation's first steps, and DFT finished it. No distortion of lower symmetry was looked for, except any that an order of spins or orbitals brings, so the crystal may be unstable against one.", "The values with spin–orbit coupling rest on a further run, with no atom moved and the spins started along c. All the others leave it out.", "The hull is built from a list of measured and predicted phases of these elements, in the same method. Most of those were relaxed by a learned potential and then loosely by DFT, which in a few left the potential's cell as it was.", "The energies of the metals with a U, and of O₂, F₂ and Cl₂, each have a shift that is fitted to measured formation enthalpies.", "In our tests on fluorides of Cr and Co, the method favoured the metal's higher valence by about 0.2 eV per metal atom, which bears on the energy above the hull.", "The density takes Pu's mass number as 244.", "A label such as F1 counts that element's sites, in the structure's order.", "The formation energy is relative to Pu's fitted energy, Ti's fitted energy and F₂'s fitted energy.", "Our list of phases has no other structure of this formula, so none was compared.", "The moments on plutonium are the spins alone, without the orbital moment, which opposes the spin and is usually as large or larger. The real moments on plutonium, and their order, may be quite different, or they may vanish. With five 5f electrons plutonium's real moment is about 1 μB at most, and with six it is zero, so a larger spin here doesn't mean a larger real moment.", "Plutonium has no stable isotope, so this crystal is radioactive.", "The formation energy isn't corrected for spin–orbit coupling.", "In our tests on NpO₂ and PuO₂, the gap in r²SCAN+U was 0.9 to 1.4 eV too narrow (against the measured gaps in McCleskey et al., J. Appl. Phys. 113, 013515, 2013).", "With spin–orbit coupling a gap in r²SCAN+U is usually too narrow, so it needn't be nearer the real one than the gap without.", "r²SCAN+U can choose the wrong magnetic order, or give one to a crystal that really has none."], "caution": "Some of these results are doubtful; see the notes after them.", "structure": {"cell": {"a": 6.086, "b": 5.576, "c": 8.257, "beta": 101.12}, "sites": [["Pu", "2a", 0.1731, 0, 0.1821], ["Ti", "2a", 0.2983, 0.0139, 0.7149], ["F", "2a", 0.0849, 0.6566, 0.0284], ["F", "2a", 0.057, 0.8083, 0.7139], ["F", "2a", 0.11, 0.2811, 0.7141], ["F", "2a", 0.2479, 1.0063, 0.4865], ["F", "2a", 0.3546, 0.0289, 0.9488], ["F", "2a", 0.4641, 0.7299, 0.2875], ["F", "2a", 0.4931, 0.2609, 0.2662]], "relaxed_in": "r²SCAN+U (U = 1 eV on Pu and 1.4 eV on Ti)", "before_relaxation": {"source": "a guess, made by putting other elements into another crystal's structure, and relaxing or resizing it with learned potentials", "space_group": "P2_1", "cell": {"a": 6.035, "b": 5.654, "c": 8.171, "beta": 102.17}, "sites": [["Pu", "2a", 0.1616, 0, 0.1923], ["Ti", "2a", 0.3097, 0.0073, 0.7225], ["F", "2a", 0.0668, 0.6708, 0.028], ["F", "2a", 0.0745, 0.7821, 0.7087], ["F", "2a", 0.0979, 0.2598, 0.7038], ["F", "2a", 0.2736, 0.9991, 0.4878], ["F", "2a", 0.3513, 0.0167, 0.9575], ["F", "2a", 0.4612, 0.7384, 0.269], ["F", "2a", 0.4632, 0.2689, 0.2579]]}}, "values": {"formation_energy_eV_per_atom": -3.882, "energy_above_hull_meV_per_atom": 0, "band_gap_eV": 1.08, "gap_is_direct": true, "least_direct_gap_eV": 1.08, "density_g_per_cm3": 5.13, "volume_Å3_per_atom": 15.27, "magnetic_order": "ferromagnetic", "kind_of_order_is_decided_in_this_method": false, "net_moment_μB_per_formula_unit": 5.0, "band_gap_with_spin_orbit_eV": 0.76, "dimensions_of_bonding": 3, "is_polar": true, "nearest_neighbours_Å": {"Ti–F": 1.85, "Pu–F": 2.28}, "neighbours": {"Pu": "8 F at 2.28 to 2.47 Å", "Ti": "6 F at 1.85 to 1.90 Å [TiF₆ octahedron]", "F1": "2 Pu at 2.28 and 2.30 Å (142° apart)", "F2, F3, F4, F5, F6 and F7": "1 Ti at 1.85 to 1.90 Å and 1 Pu at 2.36 to 2.47 Å"}, "lowest_mixture_of_other_formulas": [{"formula": "TiF4", "space_group": "P-42_1m", "share_of_atoms": 0.556, "formation_energy_eV_per_atom": -3.578, "structure_is_from": "our own calculations"}, {"formula": "PuF3", "space_group": "P6_3cm", "share_of_atoms": 0.444, "formation_energy_eV_per_atom": -4.229, "structure_is_by_analogy": true}], "energy_above_that_mixture_meV_per_atom": -14}, "notes_on_the_results": {"notes": ["Through its 8 F, Pu shares corners with 2 Pu and 6 Ti. Through its 6 F, Ti shares corners with 6 Pu.", "The magnetic order is undecided, since the lowest states are too close to rank with confidence.", "The gap depends on the order: in r²SCAN+U and on the same k-points, another state, with opposed spins and no net moment, has a gap that is 0.07 eV wider.", "Occupations of the f and d shells' natural orbitals, out of 1 for each spin, with U = 1 eV on Pu and 1.4 eV on Ti: Pu, majority 0.99 × 4, 0.98, 0.04, 0.03 and minority 0.03 × 2, 0.02 × 3, 0.01 × 2; Ti, majority 0.25 × 2, 0.16 × 3 and minority 0.25 × 2, 0.15 × 2, 0.14. These 5f orbitals are found without spin–orbit coupling, which would mix them, so the real states are combinations of them.", "The electrons with a U may settle in several states, and this is the lowest that a search found in this cell.", "The band gap is direct, at Γ. Both edges of the gap belong to the majority spin."]}, "run_times": {"relaxation_and_ground_state": ["The learned potential PET-OMat, first guess at the structure, which DFT may not use (18 atoms): 10 s on 4 vCPUs (AMD EPYC).", "r²SCAN+U single point, 8 runs (18 atoms, spin-polarised): from 76 s (24 k-points, light settings) to 9.7 min (36 k-points) on 4 vCPUs (Intel Xeon), summing to 27 min.", "r²SCAN+U single point, 12 runs (spin-polarised): from 46 s (36 atoms, 12 k-points, light settings) to 8.6 min (36 atoms, 72 k-points) on 16 vCPUs (Intel Xeon), summing to 31 min.", "r²SCAN+U search for the lowest filling of the orbitals, 2 runs (18 atoms, 12 k-points, spin-polarised, light settings): 3.2 to 7.8 min each on 4 vCPUs (Intel Xeon).", "r²SCAN+U relaxation (18 atoms, 72 k-points, spin-polarised, 11 steps): 13 min on 16 vCPUs (Intel Xeon).", "r²SCAN+U single point with band energies, 3 runs (18 atoms, spin-polarised): from 44 s (24 k-points, bands at 14 k-points) to 5.0 min (144 k-points, bands at 96 k-points) on 16 vCPUs (Intel Xeon), summing to 9.2 min.", "r²SCAN+U+SOC single point with band energies, 2 runs (18 atoms, 24 k-points): 4.6 min (bands at 14 k-points) and 22 min (with a search for the band edges over many further k-points) on 16 vCPUs (Intel Xeon).", "Together these used 24 vCPU-hours."]}}